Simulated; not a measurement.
{"material": "amorphous Sb₃₆Ge₂₄Te₄₀", "family": "selector and phase-change alloys", "design": {"base": "Ge", "second": "Te", "second_percent": 40, "third": "Sb", "third_percent": 36, "fourth": null, "fourth_percent": 0}, "nominal_atomic_percent": {"Ge": 24.0, "Sb": 36.0, "Te": 40.0}, "method": "One cell of this glass, which learned potentials quenched from the melt and DFT then relaxed. One cell's values scatter about the glass's. The melts were cooled under a load, which was chosen to bring six trial glasses near their measured densities. So fast a quench leaves more disorder than a real glass has, and the composition may really crystallise or unmix. VASP then calculated the cells in r²SCAN+rVV10 at one k-point, without spin. A cell counts as relaxed if no force is over 0.15 eV/Å. A learned potential proposes how the ions follow a strain or a field, and directions in which it slides are pinned. That can leave one cell's modulus a fifth too high. The moduli are Voigt's averages, an upper bound. Neighbours are counted within 0.4 Å of the sum of their covalent radii but not across four-membered rings, and their means are over the atoms. The mean bond length averages each kind of bond's median. The formation energy is from the elements' crystals and molecules, whose runs had their own cutoff and k-meshes, with no correction. The electrons' responses are plain r²SCAN's. The spectrum is of independent electrons on a finer mesh, with the empty bands raised by HSE06's shift. Tauc's line is fitted where α is 100,000 to 400,000 per cm. The index is at 1550 nm, from that spectrum alone. The index leaves out the defects' absorption, below the Tauc gap or under 0.25 eV in r²SCAN. A nearly gapless cell's index can be a fifth from the others'.", "check_against_measurements": {"summary": "Against measurements on chalcogenide films and glasses, this method's mean error, and its root-mean-square error in a change, were: density 3% low and 4% (32 cases, and 1 with no value); Young's modulus 14% low and 20% (32 cases); index 7% high and 11% (18 cases); dielectric constant κ 4% high and 24% (8 cases, and 2 with no value); Tauc gap 22% low and 29% (27 cases). Over amorphous materials of all sorts, they were 1% high and 2% for 50 bond lengths, and 1% high and 13% for 53 coordination numbers. Between like materials the Tauc gap did no better than predicting no change. There were too few cases to judge dielectric constant κ. No formation energy or thermal conductivity was compared.", "properties": {"density": {"bar": "met", "least_change_taken_as_resolved": "10%"}, "Young's modulus": {"bar": "missed, with an error in a change of 20%, against a bar of 13% and 44% for predicting no change", "least_change_taken_as_resolved": "22%"}, "refractive index": {"bar": "missed, with an error in a change of 11%, against a bar of 3.5% and 22% for predicting no change", "least_change_taken_as_resolved": "13%"}, "mean bond length": {"bar": "missed, with an error in a change of 2.7% among films, against a bar of 2% and 22% for predicting no change", "least_change_taken_as_resolved": "4%"}, "mean coordination number": {"bar": "missed, with an error in a change of 13% (15% among films), against a bar of 10% and 69% for predicting no change", "least_change_taken_as_resolved": "17%"}}, "failed": {"Tauc gap, between like materials": "an error in a change of 29%, against a bar of 9% and 24% for predicting no change"}}, "atoms_in_the_cell": {"Ge": 24, "Sb": 36, "Te": 40}, "density_g_per_cm3": 5.76, "youngs_modulus_gpa": 22.351, "mean_coordination": 2.92, "mean_bond_length_angstrom": 2.767, "formation_energy_ev_per_atom": 0.074, "refractive_index": 5.172, "tauc_gap_ev": 0.4, "bulk_modulus_gpa": 19.498, "shear_modulus_gpa": 8.538, "hse06_gap_between_levels_at_gamma_ev": 0.552, "failures": ["It gave no response to a field. Its gap in r²SCAN is under 0.25 eV, which is too narrow for a finite field."], "structure_from_the_learned_potential": {"cubic_cell_side_angstrom": 14.673, "positions_angstrom": {"Ge": [[9.29, 6.254, 8.796], [6.528, 3.92, 11.565], [9.856, 4.538, 14.213], [11.697, 6.688, 3.332], [9.17, 13.115, 5.984], [1.388, 11.897, 0.985], [2.731, 9.055, 8.265], [3.126, 5.27, 9.234], [11.456, 8.834, 4.691], [11.05, 4.107, 3.318], [13.46, 5.113, 12.296], [10.856, 12.78, 2.543], [11.356, 12.247, 9.251], [9.008, 8.528, 9.875], [8.4, 7.112, 11.908], [6.961, 7.456, 13.843], [7.794, 1.279, 3.479], [10.556, 7.898, 12.863], [7.038, 2.424, 6.812], [7.679, 1.689, 14.629], [9.195, 9.275, 3.837], [0.585, 12.216, 7.057], [8.842, 4.685, 11.981], [0.488, 0.545, 0.571]], "Sb": [[4.124, 10.02, 14.446], [7.644, 12.265, 9.351], [7.073, 9.752, 0.442], [5.464, 9.824, 3.5], [0.914, 13.668, 10.447], [13.917, 5.894, 5.649], [11.995, 6.141, 14.258], [2.186, 11.972, 4.843], [1.229, 9.272, 0.419], [10.062, 9.947, 14.495], [12.794, 11.932, 13.313], [0.225, 8.484, 6.575], [13.382, 5.848, 9.716], [3.957, 0.794, 10.529], [6.252, 8.375, 7.348], [14.567, 3.185, 9.344], [10.022, 3.472, 5.774], [12.202, 9.349, 7.189], [10.152, 2.353, 1.035], [3.615, 14.597, 6.565], [12.725, 10.906, 3.5], [13.284, 0.777, 5.207], [13.365, 2.513, 0.388], [3.807, 4.027, 4.641], [3.303, 7.906, 3.966], [7.147, 12.24, 13.424], [2.83, 1.824, 0.885], [9.804, 7.79, 1.713], [0.747, 9.557, 3.936], [7.832, 5.67, 0.967], [1.28, 5.602, 13.091], [1.073, 4.175, 0.903], [0.714, 13.22, 13.469], [6.729, 1.612, 10.272], [5.381, 6.228, 10.666], [4.638, 11.692, 12.052]], "Te": [[10.665, 0.286, 4.127], [8.423, 11.721, 3.238], [4.01, 14.331, 13.13], [9.617, 14.257, 8.639], [12.078, 2.185, 7.358], [13.019, 2.55, 12.172], [14.256, 6.673, 2.784], [0.165, 9.685, 12.515], [6.374, 0.123, 1.552], [7.172, 7.731, 4.47], [3.809, 6.874, 6.649], [0.86, 0.151, 7.565], [13.534, 3.107, 3.545], [1.462, 7.234, 10.016], [12.953, 9.891, 0.873], [6.642, 3.651, 4.32], [1.181, 4.188, 6.888], [3.837, 12.266, 1.744], [6.809, 14.527, 5.598], [4.627, 10.891, 6.073], [2.54, 1.656, 3.706], [10.38, 6.207, 6.448], [8.269, 0.476, 12.34], [4.438, 7.038, 13.386], [4.291, 13.122, 8.904], [14.637, 13.549, 2.568], [0.71, 11.017, 9.454], [12.568, 12.229, 6.654], [5.091, 9.287, 9.915], [10.797, 13.78, 0.115], [9.094, 11.237, 11.625], [4.336, 2.514, 7.555], [12.777, 13.997, 10.766], [11.631, 8.679, 10.643], [6.864, 5.498, 8.104], [3.865, 5.733, 2.243], [10.461, 4.203, 9.972], [2.191, 3.591, 11.279], [5.882, 3.557, 14.087], [8.612, 10.573, 7.344]]}}, "structure_relaxed_by_dft": {"cubic_cell_side_angstrom": 14.794, "positions_angstrom": {"Ge": [[9.398, 5.653, 8.86], [6.491, 3.907, 11.814], [9.9, 4.572, 14.409], [11.722, 6.681, 3.696], [9.314, 13.373, 5.842], [1.401, 11.98, 1.039], [3.352, 9.404, 8.066], [2.905, 5.466, 9.125], [11.693, 9.031, 4.738], [11.148, 4.005, 3.261], [13.461, 5.15, 12.386], [10.92, 12.631, 2.442], [11.312, 12.349, 9.187], [9.219, 7.921, 9.884], [8.327, 6.995, 12.001], [6.989, 7.491, 14.042], [7.876, 1.342, 3.425], [10.543, 7.888, 13.001], [7.105, 2.502, 6.815], [7.633, 1.775, 0.019], [9.358, 9.387, 3.9], [0.67, 12.623, 7.2], [8.854, 4.574, 12.173], [0.383, 0.522, 0.4]], "Sb": [[4.258, 10.175, 14.592], [7.664, 12.43, 9.413], [7.081, 9.817, 0.571], [5.649, 9.943, 3.44], [0.488, 14.182, 10.812], [14.002, 6.142, 6.13], [12.062, 6.166, 14.428], [2.142, 12.079, 4.942], [1.236, 9.303, 0.352], [10.206, 9.904, 14.749], [12.548, 12.044, 13.277], [0.449, 8.694, 6.81], [13.347, 5.824, 9.757], [3.932, 0.795, 10.497], [7.334, 8.44, 7.958], [14.543, 3.167, 9.44], [10.006, 3.225, 5.618], [12.457, 9.411, 7.211], [10.198, 2.353, 1.037], [3.733, 0.108, 6.475], [13.009, 11.057, 3.527], [13.323, 0.607, 5.215], [13.443, 2.582, 0.469], [3.816, 4.168, 4.562], [3.461, 8.06, 4.115], [7.262, 12.44, 13.538], [2.754, 1.852, 0.71], [9.97, 7.751, 1.85], [0.832, 9.547, 4.028], [7.952, 5.737, 1.072], [1.235, 5.594, 13.029], [1.061, 4.245, 0.787], [0.445, 13.1, 13.519], [6.697, 1.668, 10.371], [5.528, 6.225, 10.82], [4.73, 11.807, 12.2]], "Te": [[10.75, 0.165, 3.879], [8.429, 11.769, 3.198], [3.853, 14.376, 13.099], [9.636, 14.417, 8.535], [12.099, 2.073, 7.289], [13.06, 2.571, 12.367], [14.367, 6.576, 3.265], [0.739, 9.907, 12.536], [6.41, 0.121, 1.604], [7.274, 7.997, 4.686], [4.04, 7.077, 6.832], [1.036, 0.444, 7.402], [13.613, 3.042, 3.627], [1.027, 7.328, 9.882], [13.093, 9.864, 0.937], [6.664, 3.696, 4.319], [1.228, 4.308, 7.089], [3.864, 12.457, 1.662], [6.935, 14.658, 5.49], [4.523, 11.042, 6.128], [2.558, 1.839, 3.564], [10.288, 5.917, 6.427], [8.151, 0.443, 12.472], [4.471, 7.159, 13.476], [4.46, 13.376, 8.789], [14.746, 13.719, 2.478], [0.949, 11.647, 9.632], [12.836, 12.47, 6.762], [5.522, 9.597, 9.799], [11.053, 13.885, 0.073], [9.068, 11.268, 11.7], [4.42, 2.6, 7.631], [12.429, 14.098, 11.087], [11.604, 8.763, 10.767], [6.892, 5.156, 8.326], [3.924, 5.915, 2.296], [10.447, 3.713, 10.245], [2.031, 3.54, 11.25], [5.77, 3.627, 14.326], [8.754, 10.878, 7.324]]}}, "run_times": ["melt and quench on a learned NEP in LAMMPS, and an anneal on PET-MAD-S 1.6, 6 runs (100 atoms): 1,384 to 1,817 s each on 4 vCPUs (AMD EPYC).", "r²SCAN+rVV10 relaxation in VASP, 6 runs (100 atoms): 743 to 1,657 s each on 16 vCPUs (AMD EPYC, Intel Xeon).", "r²SCAN response to a field in VASP, with no result, 3 runs: 110 to 3,873 s each on 16 vCPUs (AMD EPYC, Intel Xeon).", "r²SCAN+rVV10 elastic constants in VASP, 6 runs (100 atoms): 974 to 1,544 s each on 16 vCPUs (AMD EPYC, Intel Xeon).", "HSE06 levels in VASP, 4 runs (100 atoms): 202 to 241 s each on 16 vCPUs (AMD EPYC).", "r²SCAN optical spectrum in VASP, 4 runs (100 atoms): 535 to 973 s each on 16 vCPUs (AMD EPYC).", "r²SCAN response to a field in VASP (100 atoms): 7,754 s on 16 vCPUs (AMD EPYC).", "r²SCAN+rVV10 force constants in VASP (100 atoms): 814 s on 16 vCPUs (AMD EPYC)."]}